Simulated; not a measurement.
{"formula": "C7H6CuN5", "space_group": "P2_1", "property": "refractive index and optical absorption", "method": {"name": "r²SCAN+rVV10 by independent particles, moved to HSE06's gap, without excitons, local fields, phonons or spin–orbit coupling", "program": "dft", "known_error": "In our tests on 54 crystals with direct gaps over 1.2 eV, it missed the refractive index measured below the gap by 3% on average, while Abbe numbers were about a quarter too high, and absorption near the edge was often only half the measured."}, "notes": ["Local fields would lower the index and the absorption most for light polarised perpendicular to its layers. In our tests on four layered semiconductors, that index less the one within the layers was 0.2 to 0.6 too high, so a large birefringence may be half the real one, and a small one many times too small or of the wrong sign.", "The onsets share the error of HSE06's gap. In our tests on 80 compounds of Cu or Ag, HSE06 missed the measured gap by 0.35 eV on average, and was usually too narrow.", "Coordinates of k are in the reciprocal axes of the conventional cell.", "The remaining notes are on the crystal's structure and ground state.", "The gap in r²SCAN+rVV10 is typically 20 to 30% too narrow, by our tests."], "structure": {"cell": {"a": 8.16, "b": 5.652, "c": 9.114, "beta": 113.54}, "sites": [["Cu", "2a", 0.0972, -0.0012, 0.1234], ["C", "2a", 0.1362, 0.3937, 0.3583], ["C", "2a", 0.2096, 0.2421, 0.5048], ["C", "2a", 0.2668, 0.5325, 0.7291], ["C", "2a", 0.3336, 0.3814, 0.6456], ["C", "2a", 0.3837, 0.6749, 0.8492], ["C", "2a", 0.4349, 0.1603, 0.116], ["C", "2a", 0.4825, 0.8738, 0.3086], ["N", "2a", 0.0161, 0.5008, 0.1136], ["N", "2a", 0.0572, 0.6921, 0.2048], ["N", "2a", 0.0653, 0.3092, 0.2084], ["N", "2a", 0.1324, 0.6296, 0.3592], ["N", "2a", 0.3679, 0.0089, 0.1914], ["H", "2a", 0.0984, 0.1742, 0.5311], ["H", "2a", 0.1248, 0.5375, 0.7011], ["H", "2a", 0.2759, 0.0885, 0.4801], ["H", "2a", 0.3348, 0.7943, 0.9156], ["H", "2a", 0.3379, 0.2691, 0.0237], ["H", "2a", 0.4229, 0.756, 0.3679]], "relaxed_in": "r²SCAN+rVV10", "starting_structure": "a measured one from the Crystallography Open Database"}, "values": {"refractive_index_at_long_wavelengths": 1.83, "electronic_permittivity": 3.35, "refractive_index_at_589_nm": 1.9, "refractive_index_at_589_nm_by_polarisation": {"at 31° from c": 1.82, "along b": 1.91, "at 55° from a": 1.95}, "birefringence_at_long_wavelengths": 0.114, "birefringence_at_589_nm": 0.131, "abbe_number": 15, "onset_of_direct_absorption_at_1_per_μm_eV": 3.21, "onset_above_band_gap_eV": 0.02, "onset_of_direct_absorption_at_10_per_μm_eV": 3.55, "direct_absorption_at_589_nm_per_μm": 0, "efficiency_of_an_ideal_solar_cell_0.5_μm_thick_by_direct_absorption_percent": 2.7}, "ground_state": {"method": "r²SCAN+rVV10", "program": "dft", "energy_above_hull_meV_per_atom": 249, "magnetic_order": "none"}, "notes_on_the_results": {"notes": ["Every transition is moved up by 1.25 eV, which makes the least direct gap 3.21 eV, as in HSE06. That is also its band gap, to within 0.02 eV.", "The transition across r²SCAN+rVV10's least direct gap, at a point near k = (0.5, 0.39, −0.5), is weak: its Kane energy 2|p|²/m is 0.02 eV, as a mean over polarisations. The first transition at that point whose mean Kane energy is 1 eV or more lies 2.69 eV higher.", "The polarisations' onsets lie close together: their spread, from where one reaches 1 per μm to where all do, is 0.02 eV.", "Up to 10 eV, the mean ε₂, smoothed, has 6 peaks, of which the lowest in energy and the most prominent are 3.2 at 4.2 eV, 1.8 at 5.1 eV, 3.2 at 6.0 eV and 4.6 at 6.6 eV.", "Sunlight (AM1.5G) offers 1.1 mA/cm² above the band gap of 3.19 eV, of which a film 500 nm thick on a mirror, with no reflection at its front, absorbs 1.0. With only the radiative loss of a perfect absorber with that gap, a film's efficiency would be 2.7%."]}, "run_times": {"this_property": ["HSE06 single point with band energies (38 atoms, 24 k-points, bands at 6 k-points): 64 s on 16 vCPUs (AMD EPYC).", "r²SCAN+rVV10 single point with independent-particle optics, 2 runs (38 atoms, 48 k-points): 31 s (1 k-point for the optics, 50 empty bands) and 4.0 min (93 empty bands) on 16 vCPUs (AMD EPYC).", "Together these used 89 vCPU-minutes."]}}